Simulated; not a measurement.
{"formula": "TlAg3Cl2F6", "space_group": "C2/m", "property": "altermagnetism and spin splitting", "method": {"name": "r²SCAN", "program": "dft", "known_error": "Its classing of a given order agreed with a second analysis for all 137 antiferromagnets in our tests, so it is as sure as the calculated order and structure."}, "notes": ["These values belong to the calculated collinear order, which may well not be the real one, and another order would have others.", "The values leave out spin–orbit coupling.", "The remaining notes are on the crystal's structure and ground state.", "r²SCAN can choose the wrong magnetic order, or give one to a crystal that really has none."], "caution": "The crystal's structure or ground state is in some doubt; see the notes after the results.", "structure": {"cell": {"a": 12.694, "b": 6.824, "c": 4.825, "beta": 93.22}, "sites": [["Tl", "2a", 0, 0, 0], ["Ag", "2d", 0, 0.5, 0.5], ["Ag", "4e", 0.25, 0.25, 0], ["Cl", "4i", 0.3254, 0, 0.7055], ["F", "4i", 0.164, 0, 0.1959], ["F", "8j", 0.0692, 0.2319, 0.7635]], "relaxed_in": "r²SCAN", "starting_structure": "a calculated one from the Alexandria database"}, "values": {"is_altermagnet": false, "largest_spin_moment_within_a_sphere_μB": 0.34, "best_other_order_less_best_altermagnet_meV_per_magnetic_atom": -33}, "ground_state": {"method": "r²SCAN", "program": "dft", "energy_above_hull_meV_per_atom": 48, "magnetic_order": "antiferromagnetic"}, "notes_on_the_results": {"notes": ["In the calculated order, spins are parallel out to 5.91 Å, and opposed in all of the Ag2–Ag2 pairs at 6.35 Å and in none at 6.82 Å. An element's sites are numbered as they come in the structure. The real crystal's pattern can be another.", "It isn't an altermagnet, since a translation takes one spin's atoms to the other's, which makes the two spins' bands the same at every k-point. Of the orders that were searched, the best altermagnet lies 33 meV per magnetic atom higher. That compares the best order of each sort on the structure and k-points of the search's rougher runs, and so leaves out what each gains by relaxing.", "The remaining notes are on the crystal's structure and ground state.", "Without a U, the gap in r²SCAN of a compound with moments on an open d shell can be several times too narrow."]}}